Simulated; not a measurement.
{"formula": "Ti4InAlN2", "space_group": "P-6m2", "property": "relaxed structure and formation energy", "method": {"name": "r²SCAN", "program": "dft", "known_error": "On compounds other than oxides and halides in our tests, it missed measured formation enthalpies by 0.06 eV per atom and volumes by 1.6% on average. Its competing phases and elements may have used any of our builds. Put on one zero, their energies agreed within 0.13 meV per atom in nine of ten, but about one magnetic run in fifty ended in another state."}, "notes": ["A learned potential took the relaxation's first steps, and DFT finished it. No distortion of lower symmetry was looked for, except any that an order of spins or orbitals brings, so the crystal may be unstable against one.", "The hull is built from a list of measured and predicted phases of these elements, in the same method. Most of those were relaxed by a learned potential and then loosely by DFT, which in a few left the potential's cell as it was.", "In our tests the cohesive energies of 22 transition metals missed by 0.4 eV per atom on average, and a compound carries its elements' errors in proportion.", "The states at the Fermi level are averaged over about 0.1 eV.", "A label such as Ti1 counts that element's sites, in the structure's order.", "Our list of phases has no other structure of this formula, so none was compared."], "values": {"formation_energy_eV_per_atom": -1.243, "energy_above_hull_meV_per_atom": 6, "cohesive_energy_eV_per_atom": 5.53, "band_gap_eV": 0.0, "states_at_fermi_level_per_eV_per_atom": 0.48, "unenhanced_sommerfeld_coefficient_mJ_per_K2_per_mol_of_atoms": 1.14, "density_g_per_cm3": 5.48, "volume_Å3_per_atom": 13.69, "magnetic_order": "none", "dimensions_of_bonding": 3, "is_polar": false, "nearest_neighbours_Å": {"Ti–N": 2.08, "Ti–Al": 2.83, "Ti–In": 2.97}, "neighbours": {"Ti1": "3 N at 2.09 Å, 3 Al at 2.83 Å and 9 Ti (3 at 2.87 and 6 at 3.02 Å)", "Ti2": "3 N at 2.08 Å, 9 Ti (3 at 2.87 and 6 at 3.02 Å) and 3 In at 2.97 Å", "In": "6 Ti at 2.97 Å and 6 In at 3.02 Å [anticuboctahedron]", "Al": "6 Ti at 2.83 Å and 6 Al at 3.02 Å [anticuboctahedron]", "N": "6 Ti (3 at 2.08 and 3 at 2.09 Å) [NTi₆ octahedron, angles 87 to 93°]"}, "lowest_mixture_of_other_formulas": [{"formula": "Ti2AlN", "space_group": "P6_3/mmc", "share_of_atoms": 0.5, "formation_energy_eV_per_atom": -1.288, "structure_is_from": "the Materials Project"}, {"formula": "Ti2InN", "space_group": "P6_3/mmc", "share_of_atoms": 0.5, "formation_energy_eV_per_atom": -1.21, "structure_is_from": "the Materials Project"}], "energy_above_that_mixture_meV_per_atom": 6}, "structure": {"cell": {"a": 3.025, "c": 13.819}, "sites": [["Ti", "2g", 0, 0, 0.3391], ["Ti", "2h", "1/3", "2/3", 0.1739], ["In", "1a", 0, 0, 0], ["Al", "1d", "1/3", "2/3", 0.5], ["N", "2i", "2/3", "1/3", 0.2554]], "relaxed_in": "r²SCAN", "before_relaxation": {"source": "a calculated one from the Open Quantum Materials Database", "space_group": "P-6m2", "cell": {"a": 3.036, "c": 13.808}, "sites": [["Ti", "2g", 0, 0, 0.3392], ["Ti", "2h", "1/3", "2/3", 0.1737], ["In", "1a", 0, 0, 0], ["Al", "1d", "1/3", "2/3", 0.5], ["N", "2i", "2/3", "1/3", 0.2554]]}}, "notes_on_the_results": {"notes": ["Through its 3 N, each Ti shares edges with 3 Ti, and corners with 9 Ti (Ti–N–Ti 92 to 179°). That count leaves out In and Al.", "The formation energy is relative to ω-Ti (lower in r²SCAN than its usual form), tetragonal In, fcc Al and N₂ molecules.", "No lower state came from starting with parallel or opposed spins."]}, "run_times": {"relaxation_and_ground_state": ["The learned potential PET-MAD, first guess at the structure, which DFT may not use (8 atoms): 17 s on 4 vCPUs (AMD EPYC).", "r²SCAN single point, 10 runs (8 atoms): from 8 s (432 k-points, light settings) to 19 s (1,024 k-points) on 4 vCPUs (AMD EPYC), summing to 2.4 min.", "r²SCAN single point, 2 runs (16 atoms, spin-polarised, light settings): 12 s (216 k-points) and 15 s (288 k-points) on 16 vCPUs (AMD EPYC).", "r²SCAN relaxation (8 atoms, 432 k-points, 6 steps): 21 s on 4 vCPUs (AMD EPYC).", "r²SCAN single point with band energies (8 atoms, 507 k-points, bands at 174 k-points): 16 s on 4 vCPUs (AMD EPYC).", "Together these used 20 vCPU-minutes."]}}